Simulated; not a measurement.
{"formula": "YFe6Al6", "space_group": "Immm", "property": "a calculation that gave no result", "of": {"calculation": "magnetocrystalline anisotropy", "settings": {"functional": "r2SCAN", "self-consistent": false}}, "method": {"name": "magnetocrystalline anisotropy, for the crystal as relaxed in r²SCAN", "program": "dft"}, "notes": ["The remaining notes are on the crystal's structure and ground state.", "r²SCAN can give a metal moments that are too large, or that the real one lacks, and can choose the wrong order."], "caution": "The crystal's structure or ground state is in some doubt; see the notes after the results.", "structure": {"cell": {"a": 4.968, "b": 8.604, "c": 8.631}, "sites": [["Y", "2a", 0, 0, 0], ["Fe", "4h", 0, 0.2606, 0.5], ["Fe", "8k", 0.25, 0.25, 0.25], ["Al", "4g", 0, 0.338, 0], ["Al", "4i", 0, 0, 0.3472], ["Al", "4j", 0.5, 0, 0.1964]], "relaxed_in": "r²SCAN", "starting_structure": "a calculated one from the Materials Project"}, "ground_state": {"method": "r²SCAN", "program": "dft", "energy_above_hull_meV_per_atom": 0, "magnetic_order": "ferromagnetic", "kind_of_order_is_decided_in_this_method": false}, "notes_on_the_results": {"notes": ["The anisotropy is not settled, since the spins' response to spin–orbit coupling comes out unstable. An unstable response may be the method's fault, or the calculated collinear order may be no minimum.", "The remaining notes are on the crystal's structure and ground state.", "The magnetic order is undecided, since the lowest states are too close to rank with confidence."]}, "run_times": {"this_calculation": ["r²SCAN single point with force-theorem magnetic anisotropy, stopped by an error, 3 runs (13 atoms, 324 k-points, spin-polarised): 33 s to 2.0 min each on 16 vCPUs (AMD EPYC), summing to 3.4 min."]}}